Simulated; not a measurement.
{"formula": "Rb2LiSrCl5", "space_group": "Cmc2_1", "property": "band gap", "method": {"name": "HSE06, without phonons or spin–orbit coupling, but for the values that name the coupling", "program": "dft"}, "values": {"band_gap_eV": 6.48, "gap_type": "direct", "valence_top_at": "Γ", "conduction_bottom_at": "Γ", "least_direct_gap_eV": 6.48, "band_gap_with_spin_orbit_eV": 6.45}, "structure": {"cell": {"a": 4.343, "b": 18.094, "c": 13.308}, "sites": [["Rb", "4a", 0, 0.1053, 0], ["Rb", "4a", 0, 0.1291, 0.3525], ["Li", "4a", 0, 0.4597, 0.2575], ["Sr", "4a", 0, 0.195, 0.6589], ["Cl", "4a", 0, 0.0359, 0.6788], ["Cl", "4a", 0, 0.2929, 0.0163], ["Cl", "4a", 0, 0.321, 0.3038], ["Cl", "4a", 0, 0.3502, 0.6747], ["Cl", "4a", 0, 0.4915, 0.9144]], "relaxed_in": "r²SCAN+rVV10", "starting_structure": "a calculated one from the Alexandria database"}, "ground_state": {"method": "r²SCAN+rVV10", "program": "dft", "energy_above_hull_meV_per_atom": 30, "band_gap_eV": 5.7, "magnetic_order": "none"}, "notes_on_the_results": {"notes": ["The gap with spin–orbit coupling is HSE06's, less the 0.03 eV that the coupling takes from the gap in r²SCAN on this structure."], "on_the_method": {"known_error": "In our tests on 19 halides to which it gave over 6 eV, HSE06 was 2 eV narrower than the measured gap on average."}}, "run_times": {"this_property": ["HSE06 single point with band energies (18 atoms, 10 k-points, bands at 4 k-points): 29 s on 16 vCPUs (Intel Xeon).", "r²SCAN single point, 2 runs (18 atoms): 21 s (20 k-points) and 51 s (80 k-points) on 4 vCPUs (Intel Xeon).", "r²SCAN single point with band energies (18 atoms, 20 k-points, bands at 48 k-points): 29 s on 16 vCPUs (Intel Xeon).", "r²SCAN single point with band energies (18 atoms, 20 k-points, bands at 4 k-points): 26 s on 4 vCPUs (Intel Xeon).", "r²SCAN+SOC single point with band energies (18 atoms, 20 k-points, with a search for the band edges over many further k-points): 4.5 min on 16 vCPUs (Intel Xeon).", "Together these used 93 vCPU-minutes.", "Of these, the runs added for a study of the band edges with spin–orbit coupling (methods run: r²SCAN, r²SCAN+SOC) used 86 vCPU-minutes.", "A calculation may also rest on runs that weren't added for it."]}}